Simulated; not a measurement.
{"formula": "CuN3", "space_group": "I4_1/amd", "property": "the gap and the moments in HISS, a hybrid with two range separations", "method": {"name": "a middle-range hybrid, starting from the crystal as relaxed in r²SCAN", "program": "dft", "run_in": "HISS", "in_general": "HISS has exact exchange only at middle range (Lucero et al., 2012). Spin–orbit coupling and zero-point motion are left out. Allowing for those, in our tests it usually beat HSE06 in main-group semiconductors above 1.5 eV (tetrahedral ones mostly within 0.3), copper and silver halides, and wide-gap ionic crystals, though there it stays too narrow. Narrower gaps were too wide, and transition-metal oxides' by up to 3 eV. The DFT code gives the levels and the moments, and our own scripts find the band edges among them.", "caveats": ["The authors of HISS fitted its three parameters partly to the band gaps of a small set of solids, and this crystal may have been among them."]}, "notes": ["The DFT code calculated the crystal as relaxed in r²SCAN, with no atom moved, in HISS, which has exact exchange only at middle range, on PBE: at most 36%, where two electrons are 0.8 Å apart, and none where they meet or are far apart."], "structure": {"origin_choice": 2, "cell": {"a": 8.355, "c": 5.779}, "sites": [["Cu", "8c", 0, 0, 0], ["N", "8d", 0, 0, 0.5], ["N", "16h", 0, 0.0562, 0.6864]], "relaxed_in": "r²SCAN", "starting_structure": "a measured one from the Crystallography Open Database"}, "values": {"band_gap_by_HISS_in_eV": 2.8, "excess_of_the_least_direct_gap_over_the_band_gap_by_HISS_in_eV": 0}, "notes_on_the_results": {"notes": ["Band gap (HISS): 2.80 eV, direct, at Γ. r²SCAN's own gap is 1.38 eV, and direct."]}, "run_times": {"this_calculation": ["HISS single point with band energies (16 atoms, 5×5×5 k-mesh, bands at 3 k-points): 4.8 min on 16 vCPUs (Intel Xeon)."]}}